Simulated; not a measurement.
{"formula": "Ca2MgZn3Ga4", "space_group": "P-4m2", "property": "plasma frequency and Fermi velocity", "method": {"name": "r²SCAN", "program": "The DFT code and BoltzTraP2 26.3.1", "known_error": "In our tests on 28 metals, its plasma frequencies missed the measured ones by 13% in the median and were mostly too high, most of all in the magnets Fe and FeSn, at 1.7 and 2.6 times the measured."}, "notes": ["BoltzTraP2 interpolated the bands from 654 irreducible k-points. The sums over the Fermi surface are at 300 K, without spin–orbit coupling. The plasma frequency is Drude's, unscreened. All electrons are taken to have one mean free path λ, which isn't calculated. Correlations that make electrons heavier are left out."], "structure": {"cell": {"a": 4.17, "c": 11.262}, "sites": [["Ca", "2g", 0, 0.5, 0.2602], ["Mg", "1a", 0, 0, 0], ["Zn", "1b", 0.5, 0.5, 0], ["Zn", "2g", 0, 0.5, 0.6346], ["Ga", "1c", 0.5, 0.5, 0.5], ["Ga", "1d", 0, 0, 0.5], ["Ga", "2g", 0, 0.5, 0.8529]], "relaxed_in": "r²SCAN", "starting_structure": "a calculated one from the Alexandria database"}, "values": {"plasma_frequency_eV": 5.76, "rms_fermi_velocity_1e5_m_per_s": 7.97, "resistivity_times_mean_free_path_1e-16_ohm_m2": 12.3, "lowest_plasma_frequency_eV": 4.87, "highest_plasma_frequency_eV": 6.16, "resistivity_times_mean_free_path_along_best_axis_1e-16_ohm_m2": 11.0, "resistivity_times_mean_free_path_along_worst_axis_1e-16_ohm_m2": 16.3}, "ground_state": {"method": "r²SCAN", "program": "dft", "energy_above_hull_meV_per_atom": 49, "magnetic_order": "none"}, "notes_on_the_results": {"notes": ["The plasma frequency is 6.16 eV in the ab plane and 4.87 along c, with a root mean square of 5.76. On their own k-mesh, these sums have 0.39 states per eV and atom at the Fermi level.", "The resistivity times λ is 11.0 × 10⁻¹⁶ Ω m² in the ab plane and 16.3 along c, with a harmonic mean of 12.3."]}, "run_times": {"this_property": ["r²SCAN single point with band energies (10 atoms, 256 k-points, bands at 50 k-points): 19 s on 4 vCPUs (AMD EPYC).", "r²SCAN single point with band energies, 6 runs (10 atoms, 256 k-points): from 13 s (bands at 105 k-points) to 31 s (bands at 320 k-points) on 16 vCPUs (AMD EPYC), summing to 2.2 min.", "BoltzTraP2, band interpolation and Boltzmann transport, 4 runs (10 atoms, 6 bands): from 8 s (50 irreducible k-points) to 10 s (654 irreducible k-points) on 4 vCPUs (Intel Xeon), summing to 36 s.", "Together these used 39 vCPU-minutes."]}}